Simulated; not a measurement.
{"formula": "FeF2", "space_group": "Pbcn", "property": "lattice thermal conductivity", "of": {"temperature_K": 300}, "method": {"name": "harmonic phonons by finite displacements in r²SCAN+U", "program": "Our DFT code for the forces and phonopy 4.13 for the interpolation, with our own scripts for the force constants and sums", "known_error": "In our tests of r²SCAN, 11 of 136 crystals with a measured structure had an imaginary mode, and in 7 crystals whose lowest mode was at 20i to 73i cm⁻¹, VASP's lay within 9 cm⁻¹ of it."}, "notes": ["The remaining notes are on the crystal's structure and ground state.", "In our tests on five chlorides and bromides, the gap in r²SCAN with a U was up to 1.5 eV too narrow. We have tested no fluoride, whose gap may be several eV too narrow.", "r²SCAN+U can choose the wrong magnetic order, or give one to a crystal that really has none."], "caution": "Some of these results are doubtful; see the notes after them.", "structure": {"cell": {"a": 4.819, "b": 5.621, "c": 5.411}, "sites": [["Fe", "4c", 0, 0.1556, 0.25], ["F", "8d", 0.2281, 0.1189, 0.5836]], "relaxed_in": "r²SCAN+U (U = 2.5 eV on Fe)", "starting_structure": "a calculated one from the Alexandria database"}, "values": {"conductivity_W_per_m_K": null}, "ground_state": {"method": "r²SCAN+U", "program": "our DFT code", "energy_above_hull_meV_per_atom": 24, "magnetic_order": "antiferromagnetic"}, "notes_on_the_results": {"notes": ["No conductivity was calculated, since the Boltzmann equation needs every phonon to be real.", "There are imaginary modes at 4 of the 8 wavevectors that were calculated. The lowest calculated mode is 318i cm⁻¹ at Γ. It has 98% of its kinetic energy on F. F moves furthest. So the crystal, as calculated, would distort at 0 K.", "In a magnet with a gap, an imaginary mode of over half the spectrum's highest frequency may mean that the electrons' calculated state is itself unstable, or nearly so, to another order of charges or orbitals. Its size may then be far off, and it needn't show that the real crystal distorts.", "The remaining notes are on the crystal's structure and ground state.", "The crystal lies 24 meV per atom above another structure of this formula, a measured one (COD 9007536) in space group P4_2/mnm."]}, "run_times": {"this_property": ["Our DFT code, r²SCAN+U single point (12 atoms, 128 k-points, spin-polarised): 52 s on 4 vCPUs (Intel Xeon).", "Our DFT code, r²SCAN+U single point, 45 runs (spin-polarised): from 23 s (12 atoms, 128 k-points) to 4.1 min (24 atoms, 64 k-points) on 16 vCPUs, summing to 63 min.", "Our DFT code, PBEsol+U single point, 5 runs (12 atoms, spin-polarised): from 8 s (36 k-points, light settings) to 29 s (250 k-points) on 4 vCPUs (Intel Xeon), summing to 66 s.", "Our DFT code, PBEsol+U search for the lowest filling of the orbitals, 2 runs (12 atoms, 3×3×3 k-mesh, spin-polarised, light settings): 8 to 30 s each on 4 vCPUs (Intel Xeon).", "Our DFT code, PBEsol+U relaxation (12 atoms, 72 k-points, spin-polarised, 4 steps): 5 s on 16 vCPUs (AMD EPYC).", "Our DFT code, PBEsol+U single point with band energies (12 atoms, 250 k-points, bands at 138 k-points, spin-polarised): 12 s on 16 vCPUs (Intel Xeon).", "Our DFT code, PBEsol+U single point with band energies (12 atoms, 250 k-points, bands at 5 k-points, spin-polarised): 51 s on 4 vCPUs (Intel Xeon).", "Our DFT code, PBEsol+U DFPT permittivity and Born charges with their ground state (12 atoms, 120 k-points, 288-point k-mesh for the field's response in a reduced basis, 8×8×8 k-mesh for the sum of the electric susceptibility, spin-polarised): 3.8 min on 16 vCPUs (Intel Xeon).", "phonopy, phonon spectrum and thermal properties from given force constants (12 atoms): 2 s on 4 vCPUs (AMD EPYC).", "phonopy, phonon density of states from given force constants (12 atoms): 1 s on 4 vCPUs (AMD EPYC).", "Together these used 18 vCPU-hours."]}}